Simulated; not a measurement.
{"property": "formation energy and charge levels of a defect in a 2D semiconductor or insulator", "host": "monolayer PtS₂ (1T)", "formula": "PtS2", "defect": "Zr on a site of Pt", "symbol": "Zr_Pt", "series": ["Atoms on a site of Pt, in monolayer PtS₂, with what is put in changing", "Monolayers with Zr on the site of a cation, with the host changing"], "method": "Plane-wave PAW DFT in our DFT code, on a free-standing monolayer that repeats only in its plane, with no symmetry and no vibrations. r²SCAN+rVV10 made 59 rough relaxations in a cell of 36 sites at one k-point, from different sites, remade bonds, random moves and net spins, and from the lowest neutral shapes among 120 relaxations in a learned potential. The search had no starts from the learned potential PET-MAD. In 3,051 other cases its starts gave a neutral form over 0.1 eV (4% of a typical gap) below the other first starts' in 1.0%, and such a form of another defect in 2.4%. That test covered only neutral states. r²SCAN+rVV10 relaxed the lowest few at each charge in the main cell of 75 sites at Γ, and HSE06, which has no dispersion here, relaxed the lowest few of those, and each charge's shape at the next. r²SCAN+rVV10 also tried HSE06's lowest. rev-vdW-DF2 relaxed only r²SCAN+rVV10's lowest, or failing that HSE06's. Each of these three functionals has its own lattice, which is held. Forces were brought under 0.025 eV/Å. The charges from −2 to +2 were tried. The screened hybrid is a single point on HSE06's structure. It is r²SCAN with a share of exact exchange that follows the sheet's calculated screening, from 7% at short range to 100% at long range. Spin–orbit coupling is only in the values that name it, which are single points with any moment along the normal. Each listed charge's lowest state in the main cell was tested by our DFT code's search for lower electronic states. A charged cell is corrected to a lone defect by our own form of the dielectric-slab correction (after Komsa and others, Phys. Rev. X 4, 031044), with r²SCAN+rVV10's static polarisabilities and the far atoms' potentials.", "lab_check_and_known_error": "This kind missed its lab check for levels, sites and ionisation energies, and passed it for the type of doping. The levels were measured by tunnelling in Mo and W dichalcogenides on substrates, while these sheets are free, and are themselves uncertain by 0.1 to 0.35 eV. With spin–orbit shifts added, HSE06's one-electron levels missed 21 measured depths by 0.30 eV on average (14% of the gap, against a mark of 10%), mostly by being shallower, and ordered 87% of clearly different pairs rightly. Its charge transition levels missed 12 by 0.29 eV (15%), the screened hybrid's by 0.27 (14%), and both ordered only 55% rightly. HSE06 had the measured type of doping in 24 of 26 cases, and the site, shape or spin in 10 of 14, some of them measured on thicker crystals, and two hosts' ionisation energies missed by 3% on average. Before doubtful measurements were set aside those were 25 of 29, 10 of 15 and, for three hosts, 6%. No formation energy was checked against a measurement. In r²SCAN+rVV10, and mostly in Mo and W dichalcogenides, a cell about twice as large moved formation energies and levels by 0.02 eV on average (under 1% of the mean energy or gap), though a shallow carrier's can move by 0.2. In that functional VASP repeated 49 formation energies to 0.02 eV on average (0.7% of their mean size), and 99 levels to under 0.01 eV (0.3% of the gap). In 59 cases from across this kind, a search with three times the starts found an HSE06 state that was over 0.1 eV lower (4% of a typical gap) at 10 of 195 charges, by up to 0.85 eV, though at none in a Mo or W dichalcogenide.", "definitions": "A defect counts as named while its guests stay near their sites and no other atom leaves its own by most of a bond. Other defects of the same atoms, such as swaps, weren't searched in full. Charge transition levels are thermodynamic, between the lowest shapes and spins found at each charge, and include the weakly screened energy of charging a sheet in vacuum. Of the band gaps, only the screened hybrid's and G₀W₀'s have that energy too, so a level just beyond another method's edge (a negative depth) can be inside a free sheet's gap. The screened hybrid's depths can be a few tenths of an eV too large, as its gap is mostly wider than G₀W₀'s and lacks spin–orbit coupling. A substrate or a dielectric would narrow the gap, and make donors and acceptors shallower. A carrier spreads over the cell if its mean weight on the outer half of the atoms is over 60% of that on all. A charge that is only such a carrier isn't counted, and a method that doesn't hold a charge has no value for its levels. A defect that is positive at mid-gap acts as a donor, and one that is negative as an acceptor, while a neutral one may still be a deep trap. There two charges are given where a level lies within 0.1 eV, and a neutral defect's spread carrier counts as given up. The screening length is 2π times the in-plane polarisability. One-electron levels are Kohn–Sham eigenvalues above that method's valence band, aligned by the far atoms with no charge correction. They're among the ten bands on either side of the last filled one, less those that spread over the cell. Without spin or spin–orbit coupling each holds two electrons. HSE06's solid reservoirs have r²SCAN+rVV10's cells, which are scaled to its own minimum unless they hold layers, chains or molecules. In a limit that is rich in one of the host's elements, the monolayer sets the other's, and no further compound is considered. A method in which the monolayer is unstable against its elements has no such limits. Heights count from the bent sheet, and nearest atoms are in Å from the defect's middle, with z along the normal. Moments are Hirshfeld's. A small v is a vacancy.", "notes": ["HSE06 suits metals poorly, so its formation energies that rest on metallic Pt are less sure, though the levels don't rest on that. In HSE06, r²SCAN+rVV10 and rev-vdW-DF2 that metal has a cohesion of about 4.9, 6.1 and 5.9 eV an atom.", "In HSE06 the level to the charge +2 lies well inside the valence band, and isn't listed.", "In HSE06 the level to the charge -2 lies well inside the conduction band, and isn't listed."], "host_values": {"lattice_constants_Å": {"HSE06": [3.525], "r²SCAN+rVV10": [3.524], "rev-vdW-DF2": [3.551]}, "bonds_in_HSE06_Å": {"Pt–S": [2.38]}, "band_gap_eV": {"HSE06": 2.69, "screened hybrid": 3.16, "r²SCAN+rVV10": 2.06, "rev-vdW-DF2": 1.76, "r²SCAN+rVV10 with spin–orbit coupling": 2.02, "G₀W₀ from r²SCAN, on HSE06's structure": 3.03}, "valence_band_from_the_vacuum_eV": {"HSE06": -7.02, "screened hybrid": -7.26, "r²SCAN+rVV10": -6.68, "rev-vdW-DF2": -6.56, "r²SCAN+rVV10 with spin–orbit coupling": -6.6}, "static_screening_length_in_r²SCAN+rVV10_Å": 37.1, "carriers_trapped_by_the_perfect_sheet": {"about": "In the same cells and methods, the sheet with no defect was searched for a pair of holes or of electrons that traps itself, from joined atoms and broken bonds, and in HSE06 for a single carrier, from a few distortions. A positive depth means that they are lower trapped than in the band, and a negative one that the state is metastable. No barrier to trapping was calculated, and none of this was checked against a measurement.", "states": [{"carriers": "an electron", "structure_in_HSE06": "No bond is made or broken. The largest moment is 0.37 μB, on Pt.", "transition": "(0/-1)", "below_the_conduction_band_eV": {"HSE06": -0.29, "screened hybrid": 0.0}}, {"carriers": "a hole", "structure_in_HSE06": "No bond is made or broken. The largest moment is 0.27 μB, on S.", "transition": "(+1/0)", "above_the_valence_band_eV": {"HSE06": -0.38}}]}, "formation_energy_eV_per_formula_unit": {"HSE06": -1.43, "r²SCAN+rVV10": -1.1, "rev-vdW-DF2": -0.99}}, "formation_energy_when_neutral_eV": {"from hcp Zr and fcc Pt": {"HSE06": -3.2, "r²SCAN+rVV10": -3.43, "rev-vdW-DF2": -3.09}, "on the two limits": "They are lower bounds, since a guest's own compounds with the host's elements may form first, which can raise them by several eV.", "Pt-rich, with Zr from hcp Zr": {"HSE06": -3.2, "r²SCAN+rVV10": -3.43, "rev-vdW-DF2": -3.09}, "S-rich, with Zr from hcp Zr": {"HSE06": -4.63, "r²SCAN+rVV10": -4.54, "rev-vdW-DF2": -4.09}}, "charge_with_the_Fermi_level_at_mid_gap": {"HSE06": "0", "screened hybrid": "0", "r²SCAN+rVV10": "0", "rev-vdW-DF2": "0"}, "charges_stable_within_the_gap": {"HSE06": [0], "screened hybrid": [1, 0, -1]}, "charge_transition_levels": [{"transition": "(+1/0)", "from_the_vacuum_eV": {"HSE06": -7.07, "screened hybrid": -7.01, "r²SCAN+rVV10": -6.82, "rev-vdW-DF2": -6.72, "r²SCAN+rVV10 with spin–orbit coupling": -6.8}, "above_the_valence_band_eV": {"HSE06": -0.05, "screened hybrid": 0.26, "r²SCAN+rVV10": -0.14, "rev-vdW-DF2": -0.16, "r²SCAN+rVV10 with spin–orbit coupling": -0.2}, "below_the_conduction_band_eV": {"HSE06": 2.74, "screened hybrid": 2.9, "r²SCAN+rVV10": 2.21, "rev-vdW-DF2": 1.92, "r²SCAN+rVV10 with spin–orbit coupling": 2.21}}, {"transition": "(0/-1)", "from_the_vacuum_eV": {"HSE06": -4.28, "screened hybrid": -4.33, "r²SCAN+rVV10": -4.33, "r²SCAN+rVV10 with spin–orbit coupling": -4.3}, "above_the_valence_band_eV": {"HSE06": 2.74, "screened hybrid": 2.93, "r²SCAN+rVV10": 2.35, "r²SCAN+rVV10 with spin–orbit coupling": 2.3}, "below_the_conduction_band_eV": {"HSE06": -0.05, "screened hybrid": 0.23, "r²SCAN+rVV10": -0.29, "r²SCAN+rVV10 with spin–orbit coupling": -0.28}}], "agreement_of_the_methods": "HSE06, r²SCAN+rVV10 and rev-vdW-DF2 agree on the sign of the formation energy from the elements, and span 0.34 eV, or 10% of the largest. HSE06, screened hybrid, r²SCAN+rVV10 and rev-vdW-DF2 agree on its charge at mid-gap. From the vacuum, the 4 functionals' (+1/0) levels span 0.35 eV, or 13% of HSE06's gap. From the vacuum, the 3 functionals' (0/-1) levels span 0.05 eV, or 2% of HSE06's gap.", "states": [{"charge": 1, "method": "HSE06", "net_spin_μB": 1, "structure": "One Zr lies 0.47 Å sideways from a site of Pt, with 6 S at 2.44 (×2), 2.56 (×2) and 2.71 (×2) Å and 3 Pt at 3.10 and 3.31 (×2) Å.", "largest_moments_μB": ["S 0.33", "S 0.33"], "Bader_charges_e": ["Zr +2.15"], "one_electron_levels_in_the_gap_eV": {"HSE06": ["2.62 (×2): up, empty, 58% on S, 38% on Pt", "0.75: down, empty, 84% on S, 12% on Pt", "2.62: down, empty, 57% on S, 38% on Pt, 6% on Zr", "2.66: down, empty, 58% on S, 36% on Pt, 5% on Zr"], "r²SCAN+rVV10 with spin–orbit coupling": ["0.02: filled", "0.17: empty", "1.92 (×4): empty", "1.99 (×3): empty"]}, "charge_correction_eV": 0.79, "nearest_atoms": ["Zr 0.00 0.00 0.00", "S 0.27 2.43 1.15", "S 1.97 1.45 -1.15", "S -1.75 -0.79 1.50", "S 0.19 -1.91 -1.50", "S 2.06 -0.69 1.36", "S -1.63 1.44 -1.36", "Pt -1.55 -2.68 0.00", "Pt -3.29 0.38 0.02", "Pt 1.97 -2.66 -0.02", "Pt -1.50 3.44 -0.04", "Pt 3.73 0.42 0.04", "Pt 2.03 3.51 0.00"], "next_states_found": [{"higher_by_eV": {"HSE06": 0.02}, "net_spin_μB": 1, "structure": "One Zr lies 0.11 Å along the normal and 0.24 Å sideways from a site of Pt, with 6 S at 2.50 (×3), 2.63 and 2.67 (×2) Å and 5 Pt at 3.32 (×2), 3.49 (×2) and 3.73 Å."}]}, {"charge": 0, "method": "HSE06", "net_spin_μB": 0, "structure": "One Zr lies 0.20 Å sideways from a site of Pt, with 6 S at 2.51 (×2), 2.56, 2.58 and 2.63 (×2) Å and 6 Pt at 3.32, 3.40, 3.45, 3.61, 3.65 and 3.72 Å.", "Bader_charges_e": ["Zr +2.25"], "one_electron_levels_in_the_gap_eV": {"HSE06": ["0.14: filled, 78% on S, 19% on Pt", "0.18: filled, 78% on S, 19% on Pt"], "r²SCAN+rVV10 with spin–orbit coupling": ["0.14 (×2): filled", "0.25 (×2): filled"]}, "nearest_atoms": ["Zr 0.00 0.00 0.00", "S 2.02 1.08 -1.30", "S 2.03 -1.04 1.30", "S -1.73 -1.08 1.45", "S -1.73 1.13 -1.44", "S 0.20 2.18 1.35", "S 0.20 -2.15 -1.38", "Pt -3.32 0.03 0.00", "Pt -1.56 -3.02 0.01", "Pt -1.56 3.08 -0.01", "Pt 3.72 0.03 0.00", "Pt 1.96 3.08 0.01", "Pt 1.96 -3.03 -0.01"]}, {"charge": -1, "method": "HSE06", "net_spin_μB": 1, "structure": "One Zr lies 0.07 Å along the normal and 0.33 Å sideways from a site of Pt, with 6 S at 2.43, 2.51, 2.54, 2.61, 2.65 and 2.72 Å and 4 Pt at 3.18, 3.27, 3.51 and 3.59 Å.", "largest_moments_μB": ["Pt 0.39", "S 0.25", "S 0.17"], "Bader_charges_e": ["Zr +2.21"], "one_electron_levels_in_the_gap_eV": {"HSE06": ["0.04: up, filled, 83% on S, 16% on Pt", "0.21 (×2): up, filled, 78% on S, 18% on Pt", "1.61: up, filled, 64% on S, 35% on Pt", "0.04: down, filled, 82% on S, 16% on Pt", "0.13: down, filled, 77% on S, 22% on Pt", "0.23: down, filled, 80% on S, 16% on Pt", "0.26: down, filled, 78% on S, 17% on Pt, 5% on Zr"], "r²SCAN+rVV10 with spin–orbit coupling": ["0.06: filled", "0.19 (×2): filled", "0.29 (×2): filled", "1.63: filled"]}, "charge_correction_eV": 0.83, "nearest_atoms": ["Zr 0.00 0.00 0.11", "S -0.04 -2.38 -1.21", "S -0.23 1.86 1.66", "S 1.85 0.76 -1.42", "S -1.89 -1.39 1.33", "S 1.83 -1.38 1.35", "S -1.94 0.77 -1.34", "Pt 1.70 2.69 -0.02", "Pt -1.83 2.72 0.06", "Pt 3.49 -0.32 -0.02", "Pt 1.72 -3.36 0.04", "Pt -1.80 -3.37 0.04", "Pt -3.58 -0.33 0.02"]}], "run_times": ["r²SCAN+rVV10 single point in our DFT code (36 atoms): 13 s on 4 vCPUs (AMD EPYC).", "r²SCAN+rVV10 rough relaxations of the search, up to eight in turn, in our DFT code, 14 runs (36 atoms): 28 to 860 s each on 4 vCPUs (AMD EPYC 9755).", "relaxations with a learned potential, and not DFT (36 atoms): 5 s on one shared H100.", "r²SCAN+rVV10 single point in our DFT code, 7 runs (75 atoms): 23 to 87 s each on 16 vCPUs (AMD EPYC, AMD EPYC 9755, Intel Xeon 6975P-C).", "r²SCAN+rVV10 relaxation in our DFT code, 10 runs (75 atoms): 65 to 391 s each on 16 vCPUs (AMD EPYC 9755, Intel Xeon 6975P-C, Intel Xeon Platinum 8488C).", "HSE06 single point in our DFT code (75 atoms): 12 s on one H200.", "HSE06 relaxation in our DFT code, 15 runs (75 atoms): 11 to 49 s each on one H100.", "HSE06 search for a lower electronic state in our DFT code, 7 runs (75 atoms): 21 to 78 s each on one H100.", "r²SCAN+rVV10 search for a lower electronic state in our DFT code, 6 runs (75 atoms): 165 to 366 s each on 16 vCPUs (AMD EPYC 9755, Intel Xeon 6975P-C, Intel Xeon Platinum 8488C).", "screened hybrid single point in our DFT code (75 atoms): 20 s on one H200.", "screened hybrid single point with a search for a lower electronic state in our DFT code, 5 runs (75 atoms): 29 to 60 s each on one H100.", "rev-vdW-DF2 single point in our DFT code (75 atoms): 12 s on 16 vCPUs (AMD EPYC).", "rev-vdW-DF2 relaxation with a search for a lower electronic state in our DFT code, 5 runs (75 atoms): 68 to 160 s each on 16 vCPUs (AMD EPYC 9755, Intel Xeon 6975P-C).", "r²SCAN+rVV10 spin–orbit single point in our DFT code (75 atoms): 12 s on one H200.", "r²SCAN+rVV10 spin–orbit single point with a search for a lower electronic state in our DFT code, 5 runs (75 atoms): 16 to 24 s each on one H100."]}